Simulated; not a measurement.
{"material": "amorphous Ni₅₀B₃₈Ta₁₂", "nominal_atomic_percent": {"B": 38.0, "Ni": 50.0, "Ta": 12.0}, "how_its_cells_were_made": "The learned potential PET-MAD-S 1.6 cooled 6 melts of about 100 atoms (starting temperature 3200 to 3900 K) at 89 to 110 K/ps, with its pressure corrected to DFT's, to 45% of their starting temperature, and then to 300 K in a few ps. VASP, in r²SCAN at one k-point, without spin, then relaxed each glass's atoms and volume at 0 K. So fast a quench leaves more disorder than a real glass has, and the composition may really crystallise or unmix.", "cell": "Number 3 of 6. One cell's values scatter about the glass's.", "atoms_in_the_cell": {"B": 38, "Ni": 50, "Ta": 12}, "structure": {"method": "A learned potential's quench, relaxed in r²SCAN by VASP.", "cubic_cell_side_angstrom": 9.866, "positions_angstrom": {"B": [[2.24, 0.08, 0.17], [7.11, 8.4, 6.06], [9.57, 2.68, 8.75], [3.36, 2.65, 4.07], [6.2, 4.04, 0.64], [5.75, 8.87, 9.27], [2.41, 7.33, 5.43], [9.57, 4.65, 6.09], [7.98, 2.05, 5.95], [1.19, 8.54, 9.81], [9.38, 8.61, 9.64], [8.75, 8.02, 5.32], [4.52, 4.94, 6.44], [7.19, 1.22, 4.62], [0.68, 0.61, 3.52], [6.33, 4.74, 6.15], [4.46, 9.24, 7.95], [6.67, 5.2, 4.35], [0.25, 1.9, 2.14], [4.79, 2.97, 3.19], [2.69, 3.84, 0.07], [8.44, 5.73, 9.21], [3.39, 0.76, 4.7], [5.44, 0.32, 2.03], [9.42, 5.09, 2.75], [8.2, 9.8, 9.31], [3.74, 6.2, 5.16], [2.56, 6.64, 8.73], [0.67, 3.75, 5.03], [5.47, 3.44, 7.01], [1.82, 5.14, 8.96], [1.46, 5.38, 2.61], [1.96, 2.03, 6.87], [8.91, 0.61, 2.73], [7.08, 2.58, 0.95], [7.46, 7.35, 1.95], [4.45, 3.92, 0.22], [4.1, 7.23, 1.76]], "Ni": [[0.99, 3.42, 3.08], [5.9, 6.56, 5.64], [6.01, 7.93, 7.65], [3.77, 4.23, 8.19], [2.58, 8.59, 8.31], [4.25, 9.77, 0.44], [0.38, 6.9, 8.83], [7.62, 7.5, 9.6], [6.37, 4.01, 2.72], [9.54, 8.74, 3.61], [2.88, 6.74, 3.35], [3.21, 3.7, 2.02], [5.86, 8.21, 1.33], [7.8, 5.52, 1.3], [7.97, 6.56, 3.67], [5.08, 2.28, 1.34], [8.85, 1.59, 0.51], [1.52, 2.07, 0.53], [7.99, 3.75, 9.51], [9.15, 2.01, 4.19], [6.36, 2.97, 5.08], [5.17, 1.12, 4.01], [2.03, 9.1, 4.35], [2.5, 8.35, 1.44], [0.75, 8.18, 6.43], [9.69, 4.66, 8.1], [4.77, 4.6, 4.44], [9.84, 2.55, 6.6], [7.65, 3.67, 7.07], [8.64, 0.17, 5.71], [5.85, 2.76, 8.84], [4.25, 8.9, 3.01], [1.69, 1.84, 4.89], [8.43, 8.75, 7.64], [7.1, 1.39, 2.57], [5.14, 5.63, 1.13], [8.05, 1.46, 8.02], [2.95, 0.38, 6.61], [2.58, 5.95, 0.88], [3.67, 2.89, 6.07], [2.49, 4.55, 4.39], [1.6, 3.17, 8.34], [6.51, 0.67, 0.15], [5.47, 6.73, 3.29], [0.6, 9.82, 1.5], [8.15, 9.17, 1.45], [3.89, 6.74, 7.19], [8.48, 4.31, 4.43], [8.58, 3.29, 2.19], [4.33, 7.37, 9.51]], "Ta": [[3.63, 1.62, 8.7], [8.23, 6.33, 6.79], [0.64, 0.47, 8.29], [1.87, 5.31, 6.69], [0.41, 4.37, 0.69], [0.12, 7.14, 1.7], [6.0, 0.79, 6.74], [6.04, 5.45, 8.54], [0.45, 6.33, 4.54], [6.89, 8.91, 3.84], [4.46, 8.57, 5.48], [2.84, 1.08, 2.4]]}}, "density": {"method": "The volume that VASP's r²SCAN gave after the learned potential's quench.", "known_error": "Against 31 measured amorphous metals it was 3% high on average, and its root-mean-square error in a change was 9%.", "g_per_cm3": 9.54}, "resistivity": {"method": "Calculated by the Kubo–Greenwood formula, in r²SCAN without spin, by our plane-wave PAW DFT code, at 500 eV on a shifted 3×3×3 mesh. The formula's delta function is broadened to a half-width of 0.1 eV at 1/e of its height. The conductivity is averaged over the axes. The structure is VASP's relaxed one, with no thermal motion, so the temperature enters only by the Fermi function. Spin–orbit coupling, localisation beyond the cell, and a real sample's impurities, voids and surfaces are left out.", "known_error": "It narrowly missed our bar on 93 measured amorphous metals with under 40% of Mn, Fe and Co. It was about 10% low on average, and the root-mean-square error of the logarithm was 26% (32% among films), against 53% for one constant. By a split made afterwards, the 71 that are based on transition metals give 21% against 28%, with 83% of clearly different pairs in the right order, where our bar is 85%. All ten that measure over 300 µΩ cm came out at 0.4 to 0.7 of that. Only one of the 93 held nitrogen, and none was a boride or phosphide of an early transition metal.", "at_300_k_microohm_cm": 170.0, "at_other_broadenings_microohm_cm": {"0.05 eV": 178.0, "0.2 eV": 173.0, "0.4 eV": 181.0}, "notes_on_the_results": {"cautions": ["Among the checked alloys that were calculated at 100 to 200 µΩ cm, one constant did as well as this method (22%), so a small difference from another such alloy may not be real."]}}, "density_of_states": {"method": "Our sums over the same levels, in r²SCAN without spin, by our plane-wave PAW DFT code, each broadened by exp(−x²/s²) with s = 0.15 eV, and counting both spins.", "known_error": "It wasn't checked against measurements. A measured Sommerfeld coefficient is larger than the bare one, by the electrons' coupling to vibrations and spins.", "at_the_fermi_level_per_ev_and_atom": 0.47}, "run_times": ["r²SCAN ground state and Kubo–Greenwood sums in our DFT code (100 atoms): 141 s on 16 vCPUs (AMD EPYC)."]}